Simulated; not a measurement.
{"formula": "CdV2O6", "space_group": "C2/m", "property": "infrared spectrum", "method": {"name": "r²SCAN, from the harmonic vibrations at Γ and the Born charges", "program": "dft", "known_error": "In our tests of r²SCAN on 200 measured infrared and Raman lines of 41 crystals, half of the frequencies were within 1.6% and nine in ten within 7%, soft ones worst, but no intensity was compared with a measurement."}, "notes": ["By symmetry, the optical modes are 8Ag + 4Bg, seen in Raman spectra alone; and 4Au + 8Bu, seen in infrared spectra alone.", "Only a few kinds of bond are examined in naming a mode's motion, so it may also stretch others.", "The lines are at their harmonic, transverse frequencies. Stability away from Γ wasn't calculated. Intensities are areas, averaged over directions and for a mole of the formula as it's written. A relative one has the largest as 100, and is null where symmetry forbids the line. Brackets give the direction of the field that is absorbed. Only the main shares of the kinetic energy are given.", "The remaining notes are on the crystal's structure and ground state.", "In our tests on thirteen oxides of pentavalent V, the gap in r²SCAN was from 13% narrower than the measured one to 30% wider, and more often wider."], "caution": "Some of these results are doubtful; see the notes after them.", "values": {"infrared_active_lines": 12, "strongest_line_cm-1": 476, "its_intensity_km_per_mol": 3720, "total_intensity_km_per_mol": 12453, "highest_polar_longitudinal_frequency_cm-1": 969, "lines": [{"frequency_cm-1": 115, "symmetry": "Au (∥ b)", "relative_intensity": 0, "raman_active": false, "kinetic_energy": "Cd 58%, V 27%, O 15%"}, {"frequency_cm-1": 123, "symmetry": "Bu (⊥ b)", "relative_intensity": 10, "raman_active": false, "kinetic_energy": "Cd 51%, O 40%"}, {"frequency_cm-1": 148, "symmetry": "Bu (⊥ b)", "relative_intensity": 2, "raman_active": false, "kinetic_energy": "Cd 51%, O 31%, V 18%"}, {"frequency_cm-1": 151, "symmetry": "Ag", "relative_intensity": null, "raman_active": true, "kinetic_energy": "V 57%, O 43%"}, {"frequency_cm-1": 168, "symmetry": "Bg", "relative_intensity": null, "raman_active": true, "kinetic_energy": "V 86%"}, {"frequency_cm-1": 209, "symmetry": "Ag", "relative_intensity": null, "raman_active": true, "kinetic_energy": "O 74%, V 26%"}, {"frequency_cm-1": 252, "symmetry": "Bg", "relative_intensity": null, "raman_active": true, "kinetic_energy": "O 96%"}, {"frequency_cm-1": 259, "symmetry": "Bu (⊥ b)", "relative_intensity": 5, "raman_active": false, "kinetic_energy": "O 70%, Cd 20%"}, {"frequency_cm-1": 273, "symmetry": "Au (∥ b)", "relative_intensity": 35, "raman_active": false, "kinetic_energy": "O 72%, V 28%"}, {"frequency_cm-1": 293, "symmetry": "Ag", "relative_intensity": null, "raman_active": true, "kinetic_energy": "O 84%, V 16%"}, {"frequency_cm-1": 323, "symmetry": "Bg", "relative_intensity": null, "raman_active": true, "kinetic_energy": "O 92%"}, {"frequency_cm-1": 328, "symmetry": "Bu (⊥ b)", "relative_intensity": 6, "raman_active": false, "kinetic_energy": "O 80%, V 16%"}, {"frequency_cm-1": 348, "symmetry": "Ag", "relative_intensity": null, "raman_active": true, "kinetic_energy": "O 67%, V 33%"}, {"frequency_cm-1": 351, "symmetry": "Au (∥ b)", "relative_intensity": 33, "raman_active": false, "kinetic_energy": "O 89%"}, {"frequency_cm-1": 396, "symmetry": "Bu (⊥ b)", "relative_intensity": 3, "raman_active": false, "kinetic_energy": "O 91%"}, {"frequency_cm-1": 450, "symmetry": "Ag", "relative_intensity": null, "raman_active": true, "kinetic_energy": "O 90%"}, {"frequency_cm-1": 476, "symmetry": "Au (∥ b)", "relative_intensity": 100, "raman_active": false, "kinetic_energy": "O 93%", "motion": "stretches V–O"}, {"frequency_cm-1": 503, "symmetry": "Ag", "relative_intensity": null, "raman_active": true, "kinetic_energy": "O 90%"}, {"frequency_cm-1": 514, "symmetry": "Bu (⊥ b)", "relative_intensity": 15, "raman_active": false, "kinetic_energy": "O 68%, V 31%"}, {"frequency_cm-1": 687, "symmetry": "Bg", "relative_intensity": null, "raman_active": true, "kinetic_energy": "O 98%", "motion": "stretches V–O"}, {"frequency_cm-1": 770, "symmetry": "Bu (⊥ b)", "relative_intensity": 90, "raman_active": false, "kinetic_energy": "O 75%, V 25%", "motion": "stretches V–O"}, {"frequency_cm-1": 807, "symmetry": "Ag", "relative_intensity": null, "raman_active": true, "kinetic_energy": "O 68%, V 32%", "motion": "stretches V–O"}, {"frequency_cm-1": 870, "symmetry": "Bu (⊥ b)", "relative_intensity": 35, "raman_active": false, "kinetic_energy": "O 85%, V 15%", "motion": "stretches V–O"}, {"frequency_cm-1": 918, "symmetry": "Ag", "relative_intensity": null, "raman_active": true, "kinetic_energy": "O 84%, V 16%", "motion": "stretches V–O"}]}, "structure": {"cell": {"a": 9.403, "b": 3.538, "c": 6.979, "beta": 112.48}, "sites": [["Cd", "2a", 0, 0, 0], ["V", "4i", 0.1863, 0, 0.6398], ["O", "4i", 0.0298, 0, 0.6976], ["O", "4i", 0.3051, 0, 0.4361], ["O", "4i", 0.3338, 0, 0.8706]], "relaxed_in": "r²SCAN", "starting_structure": "a measured one from the Crystallography Open Database"}, "ground_state": {"method": "r²SCAN", "program": "dft", "energy_above_hull_meV_per_atom": 0, "magnetic_order": "none"}, "notes_on_the_results": {"notes": ["The second strongest line, at 770 cm⁻¹, is 90% as strong as the strongest, so a small error could make them change places.", "The Born charges, as means over directions and each element's atoms, are 2.81 for Cd, 5.41 for V and −2.27 for O. A line's dipole needn't follow from the mean Born charges, since their principal values run from 3.59 to 6.89 for V and from −5.76 to −0.80 for O."]}, "run_times": {"this_property": ["r²SCAN DFPT Γ-point phonons, permittivity and Born charges with their ground state (9 atoms, 144 k-points, further k-points of its own for the field's response): 14 s on 16 vCPUs (AMD EPYC)."]}}